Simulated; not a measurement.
{"formula": "Ga2ZrBr4Cl2", "space_group": "C2/m", "property": "effective masses", "method": {"name": "r²SCAN+rVV10 without spin–orbit coupling or phonons, as the bare bands' conductivity masses, averaged over each edge's carriers at 300 K", "program": "The DFT code and BoltzTraP2 26.3.1", "known_error": "In our tests against HSE06 with spin–orbit coupling, r²SCAN's mean masses were 8% off for the electrons of 12 semiconductors and 13% off for the holes of nine, which were mostly too light."}, "notes": ["A carrier's mass is the harmonic mean over directions.", "The distance to the next band is the least at one k-point, among the states within 0.1 eV of the edge.", "Coordinates of k are in the reciprocal axes of the conventional cell.", "The remaining notes are on the crystal's structure and ground state.", "The gap of a halide in r²SCAN+rVV10 is typically 25 to 35% too narrow, by our tests."], "caution": "The crystal's structure or ground state is in some doubt; see the notes after the results.", "values": {"electron_mass_mₑ": 1.5, "electron_masses_by_direction_mₑ": {"along b": 0.82, "normal to the bc plane": 1.6, "along c": 5.1}, "electron_density_of_states_mass_mₑ": 1.7, "effective_density_of_conduction_states_at_300_K_per_cm3": 5.5e+19, "conduction_bottom_at": "Γ", "distance_to_the_next_conduction_band_eV": 0.23, "hole_mass_mₑ": 1.4, "hole_masses_by_direction_mₑ": {"at 18° from the normal to the ab plane": 0.78, "at 18° from a": 2.0, "along b": 2.8}, "hole_density_of_states_mass_mₑ": 2.6, "effective_density_of_valence_states_at_300_K_per_cm3": 1e+20, "valence_top_at": "near k = (1, 0.2, 0)", "distance_to_the_next_valence_band_eV": 0.33}, "structure": {"cell": {"a": 12.081, "b": 7.354, "c": 6.222, "beta": 101.63}, "sites": [["Ga", "4i", 0.2848, 0, 0.7699], ["Zr", "2a", 0, 0, 0], ["Br", "8j", 0.101, 0.2498, 0.8033], ["Cl", "4i", 0.1616, 0, 0.3082]], "relaxed_in": "r²SCAN+rVV10", "starting_structure": "a calculated one from the Alexandria database"}, "ground_state": {"method": "r²SCAN+rVV10", "program": "dft", "energy_above_hull_meV_per_atom": 65, "magnetic_order": "none"}, "notes_on_the_results": {"notes": ["The remaining notes are on the crystal's structure and ground state.", "The crystal's relaxation moved far from the starting structure."]}, "run_times": {"this_property": ["r²SCAN+rVV10 single point with band energies, 5 runs (9 atoms, 36 k-points): from 5 s (bands at 293 k-points) to 17 s (bands at 320 k-points) on 16 vCPUs, summing to 46 s.", "BoltzTraP2, band interpolation and Boltzmann transport (9 atoms, 5 bands, 582 irreducible k-points): 5 s on 4 vCPUs (Intel Xeon).", "Together these used 13 vCPU-minutes."]}}